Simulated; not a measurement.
{"material": "amorphous SiO₂/largely crystalline HfO₂ with an oxide layer of 75% Ce and 25% Tc", "family": "dipole layers between amorphous silica and largely crystalline hafnia", "design": {"dopant": "Ce", "codopant": "Tc", "share": 25}, "added_cations_1e14_per_cm2": {"Ce": 5.44, "Tc": 1.81}, "method": "Learned potentials made this structure. NEP89 quenched the two films, and PET-MAD relaxed them, and then, with every mass set to 25 u, melted the middle of the stack at 5000 K, held it at 3200 K for 4.5 ps, cooled it to 1400 K in 9 ps and then to 100 K, and relaxed it. r²SCAN at 500 eV (PAW, Γ point, dipole correction) then relaxed it for up to 12 steps, towards 0.12 eV/Å. Atoms tagged 0 stayed where the potentials put them, and those tagged 2 moved as one body. The undoped stacks' and crystalline oxides' values were calculated beforehand in the DFT code, with the same PAW files. A threshold shift is the vacuum step of a blank, which is the same stack with a layer of HfO₂, less this stack's. In trials with Tc alone, no chain of bonds joined the silica to the hafnia in 8 of 11 cells. The shift of such a cell is that of two separate faces with the oxide between them, and not of a bonded gate stack.", "check_against_measurements": "This method missed its check: for six elements, differences between mean shifts were 0.32 V off, where 0.25 was allowed and predicting no change gives 0.44. That supports a large change's direction, and not its size. The other quantities are unchecked. No measured shift was compared for Ce. No measured shift was compared for Tc.", "limits": "There is no silicon channel, gate metal or fixed charge, and the layer was put at the interface by hand. The potentials have no explicit long-range electrostatics. PET-MAD's energies favour large dipoles more than r²SCAN's do, so it probably exaggerates differences between layers. The slab's free faces can set its gap. The melt's height is fixed by an assumed volume for each oxide, which the added thickness mostly repeats.", "note": "This is one small glass. Its step scatters from glass to glass by 0.6 to 1.2 V, depending on the layer, so only the mean of many is a prediction. A state's shares are as the DFT code divides it among the atoms, and another division would give other shares.", "zero_of_the_shifts": "The blank only adds HfO₂ to HfO₂, which should shift nothing, yet its vacuum step lies 0.26 ± 0.05 V from that of the stack with no layer, for an unknown cause. So the zero of these shifts is unsure by about that much, and those from the blank were mostly more negative than the measured ones.", "threshold_shift_of_all_cells_V": {"mean": -0.52, "standard_error": 0.061, "cells": 114, "mean_from_the_stack_with_no_layer": -0.253}, "left_out_of_the_mean_because": "the gap was under 0.2 eV", "r2SCAN": {"vacuum_step_hafnia_less_silica_eV": -1.24, "slab_gap_eV": 0.024, "highest_filled_state_shares": {"O": 0.32, "Si": 0.01, "Hf": 0.01, "Ce": 0.18, "Tc": 0.48}, "lowest_empty_state_shares": {"O": 0.05, "Si": 0.0, "Hf": 0.0, "Ce": 0.94, "Tc": 0.01}, "threshold_shift_V": 0.693, "largest_force_left_eV_per_angstrom": 0.998, "dopants": {"Ce": {"effective_coordination_number": 5.26, "oxygen_bond_angstrom": 2.247, "share_of_its_oxygens_on_Si": 0.33, "share_of_its_oxygens_on_Hf": 0.6}, "Tc": {"effective_coordination_number": 4.12, "oxygen_bond_angstrom": 1.762, "share_of_its_oxygens_on_Si": 0.22, "share_of_its_oxygens_on_Hf": 0.22}}, "Si_O_Si_bridges": 42, "oxygens_on_one_Si": 12, "O_O_bonds": 1}, "structure_from_the_learned_potentials": {"cell_angstrom": [10.5, 10.5, 30.0], "elements": "O O Si Si O O O O O Si O O O Si Si Si O O Si O Si O O Si O Si O Si O O O O O O O Si Si O Si O Si Si Si O O O Si Si O Si O O O O Si O O Si O O O O O O Si O O O O O Si O Hf O O O O Hf Hf Hf O O O O O Hf O Hf O Hf O O O O Hf Hf O O Hf O O O Hf Hf Hf O O O O Hf O O Hf O O Hf Hf O O O O O O O O Hf O Hf O O O O Hf O O O Hf Hf O Hf O O Hf O O O Ce Ce O O O O O O O Ce Tc O Ce O O O Ce O O O O Tc O Ce O", "tags": "010111000101001111101011001110110110000000100001010000011011101101010011221212221111212121112222121211121222112221121122122111121112122122211212111111111111111111111111111", "positions_angstrom": [[4.548, 9.423, 6.145], [10.031, 4.226, 8.844], [1.286, 8.733, 8.754], [2.32, 2.16, 9.14], [4.746, 6.667, 16.797], [4.447, 2.592, 11.394], [8.358, 1.677, 8.316], [8.595, 7.397, 7.609], [8.01, 4.345, 7.421], [5.266, 5.852, 9.795], [7.079, 8.586, 5.656], [2.068, 1.302, 10.499], [4.397, 6.359, 8.532], [4.321, 5.8, 7.036], [0.878, 1.612, 17.401], [8.291, 1.658, 16.726], [8.358, 8.863, 9.878], [6.789, 3.224, 12.113], [10.425, 5.779, 9.457], [0.946, 1.65, 8.298], [8.069, 7.382, 9.232], [2.76, 8.645, 8.067], [6.28, 1.665, 9.734], [3.667, 3.278, 12.675], [8.089, 6.135, 5.43], [7.242, 4.876, 6.076], [7.508, 7.096, 17.349], [5.899, 2.931, 10.707], [8.905, 1.761, 19.36], [6.336, 0.711, 5.174], [1.3, 0.069, 17.691], [2.459, 4.216, 12.206], [6.229, 2.314, 7.213], [6.535, 6.904, 9.666], [1.079, 5.584, 10.587], [0.662, 1.818, 6.687], [0.393, 9.435, 6.08], [3.767, 2.085, 8.147], [6.037, 2.273, 5.615], [2.039, 2.406, 6.111], [8.977, 3.139, 7.884], [6.831, 1.205, 8.214], [1.223, 0.049, 11.14], [0.237, 0.528, 5.781], [6.647, 10.227, 7.592], [4.456, 2.57, 5.474], [3.451, 2.866, 6.73], [8.79, 9.541, 11.315], [1.895, 8.942, 5.638], [2.51, 4.873, 10.734], [9.952, 2.892, 6.602], [6.951, 3.549, 5.104], [3.434, 4.455, 7.012], [9.718, 8.455, 5.486], [8.378, 7.651, 6.022], [5.886, 4.328, 9.853], [2.464, 3.711, 9.586], [3.227, 8.516, 6.493], [7.608, 10.463, 11.939], [3.941, 5.721, 10.804], [1.811, 10.347, 12.634], [3.613, 6.975, 6.165], [5.415, 6.754, 15.531], [6.822, 5.916, 12.79], [6.135, 9.835, 6.095], [8.974, 6.27, 9.981], [0.512, 7.299, 8.931], [9.012, 8.316, 12.382], [0.296, 9.447, 7.693], [5.799, 5.492, 6.47], [6.39, 4.43, 13.264], [1.583, 9.295, 10.209], [1.518, 0.058, 23.366], [5.353, 8.812, 22.887], [6.767, 9.089, 14.67], [0.15, 0.062, 24.839], [1.232, 7.039, 21.294], [9.356, 1.808, 24.467], [1.518, 7.058, 23.365], [9.356, 8.806, 24.469], [9.183, 3.544, 21.086], [6.472, 3.601, 21.219], [1.212, 5.467, 19.239], [7.757, 3.063, 17.393], [5.398, 7.061, 24.845], [7.776, 6.94, 19.414], [8.21, 0.058, 24.895], [5.115, 5.306, 20.738], [2.63, 1.808, 23.083], [10.354, 5.246, 20.763], [3.989, 3.55, 20.696], [4.749, 1.302, 14.815], [0.151, 7.061, 24.84], [8.21, 3.559, 24.894], [4.103, 8.807, 24.47], [6.767, 7.058, 23.372], [7.007, 4.302, 14.764], [0.103, 5.314, 22.882], [10.367, 1.879, 20.785], [7.878, 1.808, 23.083], [3.967, 0.003, 20.947], [6.389, 1.747, 19.366], [7.766, 3.472, 19.574], [1.518, 3.558, 23.366], [5.108, 8.768, 20.78], [8.21, 7.057, 24.896], [5.399, 0.06, 24.844], [7.879, 5.309, 23.082], [0.931, 7.313, 16.927], [2.517, 10.324, 19.463], [7.881, 8.808, 23.083], [5.399, 3.56, 24.846], [4.102, 5.308, 24.472], [9.478, 8.657, 15.33], [2.154, 2.28, 16.683], [4.103, 1.807, 24.472], [4.075, 1.637, 16.714], [6.499, 7.005, 21.111], [0.104, 8.813, 22.883], [5.352, 5.313, 22.888], [4.512, 10.104, 12.855], [0.15, 3.56, 24.838], [2.958, 3.559, 24.894], [8.955, 8.792, 19.137], [1.278, 0.172, 21.054], [7.728, 0.085, 19.613], [6.426, 8.815, 19.21], [6.768, 0.057, 23.372], [6.472, 10.485, 21.252], [3.546, 1.561, 18.934], [4.837, 10.358, 17.178], [2.958, 0.058, 24.894], [2.478, 7.058, 19.699], [0.103, 1.813, 22.881], [2.632, 8.809, 23.079], [8.925, 5.212, 19.229], [9.354, 5.308, 24.468], [6.767, 3.559, 23.372], [5.352, 1.814, 22.888], [5.007, 1.772, 20.756], [1.219, 3.543, 21.164], [2.957, 7.058, 24.893], [10.279, 8.76, 20.816], [2.63, 5.309, 23.081], [2.814, 2.124, 13.45], [1.132, 8.651, 19.316], [2.618, 3.766, 18.936], [9.999, 9.144, 17.119], [10.096, 0.038, 11.184], [3.951, 7.047, 21.126], [2.687, 10.167, 15.212], [3.678, 8.686, 19.177], [3.791, 5.586, 19.09], [6.429, 5.195, 19.128], [1.382, 4.692, 16.388], [5.937, 8.667, 16.863], [0.831, 6.113, 15.65], [1.873, 6.535, 14.412], [6.628, 0.564, 13.705], [7.779, 1.488, 15.204], [9.725, 5.895, 15.011], [9.22, 7.036, 20.936], [8.044, 7.38, 13.963], [4.775, 4.129, 13.489], [9.959, 1.585, 16.639], [7.934, 0.187, 17.457], [4.711, 3.432, 17.171], [3.244, 0.337, 13.771], [0.833, 2.273, 18.9], [6.259, 4.908, 16.703], [9.229, 0.007, 21.038]]}, "structure_after_r2SCAN": {"cell_angstrom": [10.5, 10.5, 30.0], "elements": "O O Si Si O O O O O Si O O O Si Si Si O O Si O Si O O Si O Si O Si O O O O O O O Si Si O Si O Si Si Si O O O Si Si O Si O O O O Si O O Si O O O O O O Si O O O O O Si O Hf O O O O Hf Hf Hf O O O O O Hf O Hf O Hf O O O O Hf Hf O O Hf O O O Hf Hf Hf O O O O Hf O O Hf O O Hf Hf O O O O O O O O Hf O Hf O O O O Hf O O O Hf Hf O Hf O O Hf O O O Ce Ce O O O O O O O Ce Tc O Ce O O O Ce O O O O Tc O Ce O", "tags": "010111000101001111101011001110110110000000100001010000011011101101010011221212221111212121112222121211121222112221121122122111121112122122211212111111111111111111111111111", "positions_angstrom": [[4.548, 9.423, 6.145], [10.04, 4.257, 8.836], [1.286, 8.733, 8.754], [2.327, 2.134, 9.147], [5.129, 5.547, 16.871], [4.433, 2.547, 11.197], [8.358, 1.677, 8.316], [8.595, 7.397, 7.609], [8.01, 4.345, 7.421], [5.282, 5.773, 9.755], [7.079, 8.586, 5.656], [2.077, 1.263, 10.494], [4.397, 6.359, 8.532], [4.321, 5.8, 7.036], [1.363, 0.264, 17.323], [8.743, 0.291, 16.629], [8.383, 8.845, 9.84], [6.918, 2.949, 11.844], [10.468, 5.777, 9.476], [0.946, 1.65, 8.298], [8.091, 7.358, 9.232], [2.76, 8.645, 8.067], [6.217, 1.525, 9.666], [3.798, 3.112, 12.593], [8.089, 6.135, 5.43], [7.242, 4.876, 6.076], [7.904, 5.562, 17.262], [5.908, 2.823, 10.58], [9.392, 0.328, 19.235], [6.336, 0.711, 5.174], [1.979, -1.256, 17.419], [2.549, 4.083, 12.224], [6.229, 2.314, 7.213], [6.57, 6.824, 9.674], [1.117, 5.564, 10.631], [0.662, 1.818, 6.687], [0.393, 9.435, 6.08], [3.767, 2.085, 8.147], [6.037, 2.273, 5.615], [2.039, 2.406, 6.111], [8.977, 3.139, 7.884], [6.831, 1.205, 8.214], [1.216, 0.025, 11.145], [0.237, 0.528, 5.781], [6.647, 10.227, 7.592], [4.456, 2.57, 5.474], [3.451, 2.866, 6.73], [8.817, 9.568, 11.256], [1.895, 8.942, 5.638], [2.545, 4.804, 10.767], [9.952, 2.892, 6.602], [6.951, 3.549, 5.104], [3.434, 4.455, 7.012], [9.718, 8.455, 5.486], [8.378, 7.651, 6.022], [5.894, 4.248, 9.741], [2.428, 3.689, 9.584], [3.227, 8.516, 6.493], [7.55, 10.351, 11.877], [3.983, 5.636, 10.791], [1.824, 10.196, 12.608], [3.613, 6.975, 6.165], [5.743, 5.57, 15.556], [7.333, 5.282, 12.921], [6.135, 9.835, 6.095], [9.022, 6.284, 10.046], [0.512, 7.299, 8.931], [9.152, 8.38, 12.33], [0.296, 9.447, 7.693], [5.799, 5.492, 6.47], [6.641, 3.839, 13.201], [1.563, 9.27, 10.21], [2.007, -1.386, 23.215], [5.842, 7.368, 22.736], [7.171, 7.819, 14.445], [0.638, -1.382, 24.688], [1.746, 5.636, 21.11], [9.844, 0.364, 24.315], [2.006, 5.614, 23.214], [9.844, 7.362, 24.318], [9.68, 2.127, 20.929], [6.966, 2.152, 21.082], [1.698, 4.07, 19.03], [8.224, 1.694, 17.293], [5.887, 5.617, 24.694], [8.256, 5.494, 19.284], [8.699, -1.386, 24.744], [5.598, 3.873, 20.61], [3.119, 0.364, 22.931], [10.86, 3.819, 20.591], [4.494, 2.097, 20.576], [5.138, 0.72, 14.514], [0.639, 5.617, 24.688], [8.698, 2.115, 24.742], [4.591, 7.363, 24.319], [7.255, 5.614, 23.22], [7.203, 3.256, 14.598], [0.591, 3.87, 22.731], [10.816, 0.435, 20.672], [8.367, 0.364, 22.932], [4.439, -1.399, 20.82], [6.896, 0.304, 19.23], [8.253, 2.053, 19.417], [2.006, 2.114, 23.214], [5.591, 7.36, 20.618], [8.698, 5.613, 24.745], [5.887, -1.384, 24.693], [8.368, 3.865, 22.931], [1.721, 6.313, 16.286], [2.997, 8.958, 19.338], [8.369, 7.364, 22.932], [5.887, 2.116, 24.694], [4.591, 3.864, 24.32], [9.6, 7.383, 15.423], [2.462, 1.308, 16.757], [4.592, 0.363, 24.321], [4.379, 0.298, 16.398], [6.981, 5.59, 20.962], [0.592, 7.368, 22.732], [5.841, 3.869, 22.737], [4.564, 9.623, 12.504], [0.638, 2.116, 24.686], [3.446, 2.115, 24.742], [9.446, 7.346, 18.964], [1.759, -1.307, 20.945], [8.212, -1.349, 19.466], [6.895, 7.436, 19.042], [7.256, -1.387, 23.221], [6.956, 9.047, 21.11], [4.11, 0.081, 18.704], [5.586, 9.203, 16.398], [3.447, -1.386, 24.743], [3.001, 5.65, 19.512], [0.591, 0.369, 22.729], [3.12, 7.364, 22.928], [9.419, 3.794, 19.086], [9.843, 3.864, 24.316], [7.255, 2.115, 23.22], [5.84, 0.37, 22.736], [5.52, 0.338, 20.606], [1.714, 2.133, 21.026], [3.446, 5.614, 24.741], [10.775, 7.316, 20.655], [3.119, 3.864, 22.93], [3.103, 1.876, 13.369], [1.594, 7.263, 19.082], [3.118, 2.316, 18.851], [10.612, 7.825, 17.062], [10.092, 0.095, 11.129], [4.437, 5.644, 20.967], [3.031, 9.949, 15.061], [4.151, 7.332, 19.034], [4.295, 4.154, 18.988], [6.91, 3.753, 19.03], [2.599, 3.95, 15.075], [6.636, 7.352, 16.606], [1.969, 5.494, 14.756], [3.019, 6.396, 13.827], [6.808, -0.624, 13.813], [8.252, 0.223, 15.099], [10.918, 5.418, 13.964], [9.718, 5.604, 20.796], [8.801, 6.644, 13.448], [4.993, 3.883, 13.348], [10.428, 0.157, 16.611], [8.393, -1.191, 17.329], [5.047, 2.074, 17.046], [3.502, 0.052, 13.452], [1.37, 0.673, 18.911], [6.539, 3.66, 16.615], [9.712, -1.454, 20.89]]}, "run_times": ["melt and quench of 2 cells with the learned potential PET-MAD, 64 runs (171 atoms): 2,659 to 7,281 s each on 4 vCPUs (AMD EPYC, Intel Xeon).", "r²SCAN relaxation, 127 runs (171 atoms): 703 to 15,956 s each on 16 vCPUs (AMD EPYC, Intel Xeon).", "HSE06 single point, 4 runs (171 atoms): 905 to 3,491 s each on 16 vCPUs (AMD EPYC, Intel Xeon).", "r²SCAN relaxation, with no result as it passed its time limit: 21,604 s on 16 vCPUs (AMD EPYC)."]}